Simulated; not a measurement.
{"formula": "InGaSn2", "space_group": "P4/mmm", "property": "optical response and colour of a metal", "method": {"name": "r²SCAN", "program": "dft", "known_error": "In our tests on 21 metals, its reflectance near 633 nm missed the measured one by 4 percentage points in the median, but by 19 to 28 in copper, TiN and AuAl₂, and in an earlier test by 38 in VN."}, "notes": ["The spectrum is that of independent particles, without local fields or spin–orbit coupling. The free electrons' damping isn't calculated, but taken as 0.1 eV. The transitions between bands are smeared by 0.1 eV, and their lifetimes, which would smooth peaks and dips, are left out.", "A reflectance is a flat surface's at normal incidence, and the colour is that of its mirror reflection in daylight. They and ε are means over polarisations. The film is free-standing and has that mean ε, and the sunlight is AM1.5G. The sphere is far smaller than the wavelength, and a value for a range is a mean over photon energy.", "The lowest plasmon is taken as the first energy at which ε₁ rises through zero with an ε₂ under 2, or under 5 if that zero is sharp. The strongest peak of energy loss can lie far higher. Over 8 eV ε₁ often grazes zero, so the plasmon can be many eV wide, and another zero could have counted. Its energy hasn't been tested against measurement.", "The remaining notes are on the crystal's structure and ground state.", "r²SCAN puts grey tin, the reference for Sn, about 0.1 eV per atom too far below white tin, the metal (against the real difference in Mehl et al., arXiv:2010.07168). So a metal's formation energy can be about 0.1 eV too high for each Sn atom, as our fit to measured intermetallics also finds, with a wide scatter. That changes its energy above the hull only where elemental Sn is a competing phase."], "values": {"unscreened_plasma_energy_of_free_electrons_eV": 10.0, "least_unscreened_plasma_energy_over_polarisations_eV": 9.36, "polarisation_of_plasmon_and_onset": "none, as they are those of the mean ε", "lowest_plasmon_eV": 12.61, "interband_onset_eV": null, "reflectance_percent": {"450 nm": 86, "550 nm": 86, "633 nm": 86, "650 nm": 86}, "permittivity_at_633_nm": {"ε1": -41, "ε2": 25}, "interband_ε2": {"0.5 eV": 125, "0.75 eV": 50, "1 eV": 36, "1.25 eV": 31, "1.5 eV": 32, "2 eV": 23, "3 eV": 7.9, "5 eV": 1.4}, "plasmonic_quality_−ε1/ε2_at_633_nm": 1.6, "colour_CIELAB": {"L*": 94, "a*": 0, "b*": 0, "C*": 0}, "sunlight_absorbed_by_an_opaque_piece_percent": 12, "daylight_through_a_10_nm_film_percent": 11, "width_of_hyperbolic_range_eV": 0.0, "absorption_of_a_small_sphere_in_water_um2_per_um3": {"400 to 700 nm": 4.3, "700 to 1350 nm": 1.2}, "mean_interband_ε2_from_800_to_2500_nm": 46}, "structure": {"cell": {"a": 4.557, "c": 4.825}, "sites": [["In", "1a", 0, 0, 0], ["Ga", "1c", 0.5, 0.5, 0], ["Sn", "2e", 0, 0.5, 0.5]], "relaxed_in": "r²SCAN", "starting_structure": "a calculated one from the Alexandria database"}, "ground_state": {"method": "r²SCAN", "program": "dft", "energy_above_hull_meV_per_atom": 184, "magnetic_order": "none"}, "notes_on_the_results": {"notes": ["The free electrons' plasma energy is 10.00 eV (10.3 across c and 9.4 along c). With the transitions between bands, the lowest plasmon lies at 12.61 eV, where the mean ε₁ rises through zero and ε₂, with the free electrons' part, is 0.12.", "The mean ε₂ of the transitions between bands is already over 1 at 0.3 eV, the lowest energy that is looked at, so no onset is given. A clear window, in which it stays under 1 just above the plasmon, is looked for only where the plasmon lies under 5 eV.", "The absorption of a small sphere of it in water has no strong, clear peak between 0.5 and 5 eV, but rises to 46 μm² per μm³ by 5 eV. The sphere's plasmon needs ε₁ near −3.5 and a small ε₂."]}, "run_times": {"this_property": ["r²SCAN single point with independent-particle optics (4 atoms, 588 k-points, 294-point k-mesh for the optics, 57 bands, k·p interpolation between the k-points): 45 s on 4 vCPUs (Intel Xeon)."]}}